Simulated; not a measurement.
{"formula": "BaCuScTe2Se", "space_group": "Cmcm", "property": "point defect", "of": {"defect": "F on Te's site"}, "method": {"name": "r²SCAN+rVV10 supercell at one k-point, searched from several starting structures in PBEsol, corrected for its size, and set against HSE06's band edges", "program": "VASP 6.6.1, with our DFT code for the band edges and the permittivity, and pydefect 0.10.1 for the correction"}, "notes": ["Charges from +1 to −1 were calculated, in a supercell of 48 atoms whose images lie 9.6 Å apart. There, at one mean-value k-point, away from Γ, VASP relaxed eleven defect structures with PBEsol, and then, with r²SCAN+rVV10, the best at each charge that the defect held. A relaxation stops, often at its first step in the second functional, once it is predicted to gain under 4 meV more in the first or 8 meV in the second, and that gain is counted. One that runs out of steps may have up to 50 meV left. The size correction (after Kumagai and Oba) uses a static permittivity of 15 to 25 by axis.", "F₂ is taken as no richer than at 1000 K and 1 bar, and all else is at 0 K.", "Only the nearest neighbours are listed, so longer bonds may be left out.", "The remaining notes are on the crystal's structure and ground state.", "r²SCAN+rVV10 puts Cu's and Ag's filled d levels too high, so such a compound's gap is typically 0.6 to 1.1 eV too narrow, and can close.", "With spin–orbit coupling a gap in r²SCAN+rVV10 is usually too narrow, so it needn't be nearer the real one than the gap without."], "values": {"host_band_gap_eV": 1.01, "stable_charges": [1, 0], "transition_levels": [{"charges": "+1/0", "above_valence_band_eV": 1.0, "below_conduction_band_eV": 0.02, "kind": "shallow donor"}], "formation_energy_with_fermi_level_at_valence_band_top_eV": {"+1": 1.3, "0": 2.29, "-1": 4.04}, "formation_energy_with_fermi_level_in_mid_gap_eV": 1.8, "growth_for_these_energies": {"favours_the_defect": "most", "chemical_potentials_from_elements_at_0_K_eV": {"F": -4.55, "Te": -0.24}, "in_equilibrium_with": ["elemental Cu", "solid BaCuScSe₃ from OQMD", "solid BaCuScTe₃ from OQMD", "solid BaTe from the Materials Project", "solid Ba₃Sc₂F₁₂ (structure by analogy)", "solid BaSc₂Se₄ (structure by analogy)"]}}, "structure": {"cell": {"a": 4.225, "b": 14.522, "c": 10.556}, "sites": [["Ba", "4c", 0, 0.2656, 0.25], ["Cu", "4c", 0, 0.5277, 0.25], ["Sc", "4a", 0, 0, 0], ["Te", "8f", 0, 0.3652, 0.5535], ["Se", "4c", 0, 0.9393, 0.25]], "relaxed_in": "r²SCAN+rVV10", "starting_structure": "a calculated one from the Open Quantum Materials Database"}, "ground_state": {"method": "r²SCAN+rVV10", "program": "our DFT code", "energy_above_hull_meV_per_atom": 4, "magnetic_order": "none"}, "notes_on_the_results": {"notes": ["Aligned by the mean electrostatic potential, HSE06's valence-band top lies 0.36 eV below r²SCAN+rVV10's, and its conduction-band bottom 0.14 eV above r²SCAN+rVV10's, whose gap is 0.51 eV with the supercell's settings. These values leave out spin–orbit coupling, which narrows the ground state's gap by 0.14 eV. Unless it is said below, a deep level stays put while those edges move, so its depth changes by that edge's shift.", "The level (+1/0) is shallow: no deeper state of its electron was found by a search that began in PBEsol, and a hydrogen-like model with a calculated band mass of 0.5 free-electron masses binds it by roughly 0.018 eV. No negative state was found to be stable in the gap (though the crossing (+1/−1) lies only 0.36 eV inside the conduction band).", "At a charge of +1, it has 2 Sc at 2.14 Å, where Te had 1 Cu at 2.59 Å, 2 Sc at 2.93 Å and 3 Ba at 3.52 Å (of which 3 Ba are now 3.85 to 4.39 Å away and 1 Cu is now 3.52 Å away), and lies 1.0 Å off the site, and one Cu atom has moved 1.2 Å away from the defect's site.", "At a charge of −1 it or the atoms near it can rearrange, but the best such structure that was found misses being stable by 0.74 eV where it comes nearest: it has 2 Sc at 2.16 to 2.20 Å and 1 Ba at 2.74 Å, where Te had 1 Cu at 2.59 Å, 2 Sc at 2.93 Å and 3 Ba at 3.52 Å (of which 2 Ba are now 4.45 to 4.50 Å away and 1 Cu is now 3.02 Å away), and lies 1.2 Å off the site.", "These energies put the crystal 4 meV per atom above its competing phases of other formulas, which is within the functional's error, so it is taken as level with them, which narrows the chemical potentials' range or fixes them.", "At a charge of −1 the extra electrons spread widely from each of the search's usual starting structures that settled in PBEsol, whose conduction band lies too low. So four distorted starting structures were relaxed again at a k-point where that band lies 0.43 eV higher. The lowest structure that kept those electrons localised was relaxed in r²SCAN+rVV10 at the usual k-point, and kept them there too."], "on_the_method": {"known_error": "Twenty donors' levels were 0.15 eV from measured ones on average, but the seven deeper than 0.1 eV were 0.4 off and the worst 1.4; formation energies were 0.5 eV off for Schottky and Frenkel pairs, nearly all in halides, and a like calculation of neutral oxygen vacancies was 0.8 eV off."}}, "run_times": {"this_property": ["Our DFT code, r²SCAN single point, 2 runs (12 atoms): 16 s (48 k-points) and 30 s (144 k-points) on 4 vCPUs (AMD EPYC).", "Our DFT code, r²SCAN single point with band energies (12 atoms, 96 k-points, bands at 99 k-points): 16 s on 16 vCPUs (AMD EPYC).", "Our DFT code, r²SCAN single point with band energies (12 atoms, 96 k-points, bands at 8 k-points): 22 s on 4 vCPUs (AMD EPYC).", "Our DFT code, HSE06 single point with band energies (12 atoms, 81 k-points, bands at 1 k-point): 3.4 min on 16 vCPUs (AMD EPYC).", "Our DFT code, HSE06 single point (12 atoms, 81 k-points): 3.7 min on 16 vCPUs (AMD EPYC).", "Our DFT code, r²SCAN single point with band energies (12 atoms, 81 k-points, bands at 4 k-points): 14 s on 4 vCPUs (Intel Xeon).", "Our DFT code, r²SCAN DFPT Γ-point phonons, permittivity and Born charges with their ground state (12 atoms, 96 k-points, 324-point k-mesh for the density and further k-points of its own for the field's response): 3.1 min on 16 vCPUs (AMD EPYC).", "pydefect, finite-size charge corrections, 11 runs: 2 to 3 s each on 4 vCPUs, summing to 24 s.", "Its runs, timed or not, include those on the perfect crystal, and any on an element, but not those behind its hull of competing phases."]}}